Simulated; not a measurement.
{"formula": "MgIrCuIn", "space_group": "F-43m", "property": "Bader charges", "method": {"name": "r²SCAN, with Bader's analysis of the density", "program": "our DFT code", "known_error": "In our tests on over 100 crystals, our DFT code's and VASP's mean charges of an element differed by 0.01 e in the median, and by about 0.3 e at most, in perchlorates, where our DFT code's match a calculation with all the electrons."}, "notes": ["A Bader charge is not an oxidation state: in a salt it's usually smaller, and in an alloy it also counts how the atoms share the space.", "Our own script averages the atoms' charges, and gives any maximum of the density on a bond between two like atoms of a non-metal or metalloid to those atoms.", "Electrons between the atoms, as in an electride, count as an atom's unless the density has a maximum there.", "The values leave out spin–orbit coupling."], "values": {"mean_charges_e": {"Mg": 1.61, "Ir": -1.83, "Cu": -0.25, "In": 0.47}, "mean_basin_volumes_Å3": {"Mg": 5.3, "Ir": 26.2, "Cu": 15.2, "In": 16.4}}, "structure": {"cell": {"a": 6.323}, "sites": [["Mg", "4a", 0, 0, 0], ["Ir", "4c", 0.25, 0.25, 0.25], ["Cu", "4d", 0.75, 0.75, 0.75], ["In", "4b", 0.5, 0.5, 0.5]], "relaxed_in": "r²SCAN", "starting_structure": "a calculated one from the Open Quantum Materials Database"}, "ground_state": {"method": "r²SCAN", "program": "our DFT code", "energy_above_hull_meV_per_atom": 90, "magnetic_order": "none"}, "run_times": {"this_property": ["Our DFT code, r²SCAN single point with Bader charges (4 atoms, 15×15×15 k-mesh): 16 s on 4 vCPUs (AMD EPYC)."]}}